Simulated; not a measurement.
{"formula": "Mg2FeF6", "space_group": "P4_2/mnm", "property": "refractive index and optical absorption", "method": {"name": "r²SCAN+U by independent particles, moved to HSE06's gap, without excitons, local fields, phonons or spin–orbit coupling", "program": "dft", "known_error": "We have no test on magnets, and in our tests on 54 other crystals with direct gaps over 1.2 eV, it missed the refractive index measured below the gap by 3% on average."}, "notes": ["In a magnet one shift for all transitions is crude, and those within an ion's own shell, which colour many such crystals, are missing.", "The onsets share the error of HSE06's gap. In our tests on 44 magnetic insulators of 3d metals, HSE06 missed the measured gap, mostly an edge of absorption, by 0.7 eV on average, and was usually too wide.", "Coordinates of k are in the reciprocal axes of the conventional cell.", "The remaining notes are on the crystal's structure and ground state.", "In our tests on five chlorides and bromides, the gap in r²SCAN with a U was up to 1.5 eV too narrow. We have tested no fluoride, whose gap may be several eV too narrow.", "r²SCAN+U can choose the wrong magnetic order, or give one to a crystal that really has none."], "caution": "The crystal's structure or ground state is in some doubt; see the notes after the results.", "values": {"refractive_index_at_long_wavelengths": 1.44, "electronic_permittivity": 2.06, "refractive_index_at_589_nm": 1.44, "refractive_index_at_589_nm_by_polarisation": {"across c": 1.44, "along c": 1.45}, "birefringence_at_long_wavelengths": 0.014, "birefringence_at_589_nm": 0.014, "abbe_number": 93, "onset_of_direct_absorption_at_1_per_μm_eV": 7.6, "onset_above_band_gap_eV": 3.26, "onset_of_direct_absorption_at_10_per_μm_eV": 8.59, "direct_absorption_at_589_nm_per_μm": 0, "efficiency_of_an_ideal_solar_cell_0.5_μm_thick_by_direct_absorption_percent": 0.0}, "structure": {"cell": {"a": 4.662, "c": 9.37}, "sites": [["Mg", "4e", 0, 0, 0.3323], ["Fe", "2a", 0, 0, 0], ["F", "4f", 0.3075, 0.3075, 0], ["F", "8j", 0.2988, 0.2988, 0.326]], "relaxed_in": "r²SCAN+U (U = 2.5 eV on Fe)", "starting_structure": "a calculated one from the Alexandria database"}, "ground_state": {"method": "r²SCAN+U", "program": "dft", "energy_above_hull_meV_per_atom": 6, "magnetic_order": "ferromagnetic", "kind_of_order_is_decided_in_this_method": false}, "notes_on_the_results": {"notes": ["Every transition is moved up by 0.78 eV, which makes the least direct gap 4.41 eV, as in HSE06. The band gap in HSE06 is 4.34 eV, and without a phonon or the flip of a spin nothing is absorbed between the two.", "The transition across r²SCAN+U's least direct gap, at a point near k = (0.26, 0.26, 0), is forbidden or nearly so: its Kane energy 2|p|²/m is under 0.01 eV. No transition at that point up to 3.0 eV higher has a mean Kane energy of 1 eV.", "Direct absorption that is under 1 per μm, but can still matter in a thick piece, begins at the least direct gap of 4.41 eV.", "The polarisations' onsets lie close together: their spread, from where one reaches 1 per μm to where all do, is 0.02 eV.", "Up to 11 eV, the mean ε₂, smoothed, has a peak of 1.2 at 10.6 eV.", "The remaining notes are on the crystal's structure and ground state.", "The magnetic order is undecided, since the lowest states are too close to rank with confidence."]}, "run_times": {"this_property": ["HSE06 single point with band energies (18 atoms, 32 k-points, bands at 3 k-points, spin-polarised): 35 s on 16 vCPUs (Intel Xeon).", "r²SCAN+U single point with independent-particle optics, 2 runs (18 atoms, 192 k-points, spin-polarised): 64 s (1 k-point for the optics, 39 empty bands) and 19 min (58 empty bands) on 4 vCPUs (AMD EPYC).", "Together these used 91 vCPU-minutes."]}}